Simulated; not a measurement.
{"formula": "Cu2UI8", "space_group": "C2/m", "property": "electric field gradients and quadrupole couplings", "method": {"name": "r²SCAN+rVV10", "program": "dft", "known_error": "In our tests on 74 crystals, none a known magnet or with a U, 83 quadrupole couplings lay typically 10% from the measured ones, but small ones can be far off, and in four salts with nearly degenerate d orbitals Fe's Mössbauer splittings were mostly 1.6 to 3 times too large."}, "notes": ["The gradients are for atoms at rest. Vzz is the tensor's principal value of largest size. A coupling is the size of eQVzz/h, for the isotope's tabulated quadrupole moment Q (Stone, IAEA, INDC(NDS)-0833, 2021). A site's number counts its element's sites in the structure's order.", "Spin–orbit coupling is left out, which can move the gradients at and beside U and I. In our tests it moved some heavy elements' by next to nothing, and Bi's in Bi₂Se₃ by over half.", "The gradients are those of the magnetic state, whose order, uneven filling of the orbitals or slight distortion can give a site a gradient or an asymmetry that the structure's symmetry forbids. Where it makes a site's atoms differ, the largest is given. An NQR line leaves out the hyperfine field of that order, which would split it.", "The remaining notes are on the crystal's structure and ground state.", "r²SCAN binds monovalent Cu in halides too weakly against divalent Cu and the metal, by 0.3 to 0.5 eV for each Cu atom in our tests against measurement. So it makes the real CuCl, CuBr and CuI unstable, and halides with less Cu too stable.", "A partly filled 5f shell has several states in r²SCAN, and a calculation can end in one that is up to 0.1 eV per atom above the lowest, with another gap and another ranking of the magnetic orders.", "The ground state's moments on uranium are the spins alone, without the orbital moments that spin–orbit coupling brings. The real moments on uranium, and their order, may be quite different, or they may vanish.", "r²SCAN puts the filled 5f levels of uranium too high and the empty ones too low, so the real gap may be much wider than r²SCAN's, as it was by 1.5 to 2 eV in our tests of three dioxides.", "With spin–orbit coupling a gap in r²SCAN+rVV10 is usually too narrow, so it needn't be nearer the real one than the gap without.", "r²SCAN+rVV10 can choose the wrong magnetic order, or give one to a crystal that really has none."], "caution": "Some of these results are doubtful; see the notes after them.", "structure": {"cell": {"a": 11.689, "b": 11.324, "c": 6.72, "beta": 102.4}, "sites": [["Cu", "4i", 0.1891, 0, 0.6789], ["U", "2a", 0, 0, 0], ["I", "4i", 0.2322, 0, 0.3221], ["I", "4i", 0.4201, 0, 0.8073], ["I", "8j", 0.1028, 0.1901, 0.7844]], "relaxed_in": "r²SCAN+rVV10", "starting_structure": "a calculated one from the Alexandria database"}, "values": {"sites": {"Cu": {"Vzz_1e21_V_per_m2": -3.48, "asymmetry": 0.87, "Vzz_axis": "along b", "isotope": "63Cu", "quadrupole_coupling_size_MHz": 18.5, "highest_NQR_line_MHz": 10.3}, "U": {"Vzz_1e21_V_per_m2": null}, "I1": {"Vzz_1e21_V_per_m2": 34.7, "asymmetry": 0.63, "isotope": "127I", "quadrupole_coupling_size_MHz": 578, "highest_NQR_line_MHz": 163}, "I2": {"Vzz_1e21_V_per_m2": 115, "asymmetry": 0.18, "isotope": "127I", "quadrupole_coupling_size_MHz": 1906, "highest_NQR_line_MHz": 568}, "I3": {"Vzz_1e21_V_per_m2": -21.5, "asymmetry": 0.95, "isotope": "127I", "quadrupole_coupling_size_MHz": 357, "highest_NQR_line_MHz": 95.3}}}, "ground_state": {"method": "r²SCAN+rVV10", "program": "dft", "energy_above_hull_meV_per_atom": 26, "magnetic_order": "antiferromagnetic", "kind_of_order_is_decided_in_this_method": false}, "notes_on_the_results": {"notes": ["In 10²¹ V/m², Vzz comes out as +5.38 (asymmetry 0.01) at U. That isn't given as a value, since the f shell may be partly filled, and this calculation can't be relied on for which of its orbitals are filled.", "By Löwdin's projections, Cu's d orbitals hold 9.79 electrons, and dxy + dx²−y² − (dxz + dyz)/2 − dz² is −0.04, with z along the axis of Vzz. These counts move charge from anions to cations, so they compare only between sites with like neighbours, and to about 0.03 electron. A positive imbalance makes Vzz more positive, but uneven p orbitals, which aren't counted, often outweigh it.", "Where the asymmetry is near 1, Vzz's sign and axis say little.", "The remaining notes are on the crystal's structure and ground state.", "The magnetic order is undecided, since the orders that were compared may have ended in different structures or states.", "The ground state's band edges weren't searched for again with spin–orbit coupling, so its gap with that may be too wide."]}, "run_times": {"this_property": ["r²SCAN+rVV10 single point with electric field gradients, with its SCF unconverged (22 atoms, 48 k-points, spin-polarised): 20 min on 16 vCPUs (Intel Xeon).", "r²SCAN+rVV10 single point with electric field gradients (22 atoms, 48 k-points, spin-polarised): 4.4 min on 16 vCPUs (AMD EPYC).", "r²SCAN+rVV10 single point, with its SCF unconverged (22 atoms, 48 k-points, spin-polarised): 20 min on 16 vCPUs (Intel Xeon).", "r²SCAN+rVV10 single point (22 atoms, 48 k-points, spin-polarised): 12 min on 32 vCPUs (Intel Xeon).", "Together these used 18 vCPU-hours."]}}